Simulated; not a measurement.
{"formula": "Cu2Mo(NH3)4(CN)8", "space_group": "Fdd2", "property": "orbital make-up of the electronic states", "method": {"name": "r²SCAN+rVV10, with Löwdin's projections of the states", "program": "our DFT code", "known_error": "In our tests on 61 crystals, our DFT code and VASP agreed within 0.05 eV on a centre and 1 point on a share nine times in ten, but another choice of orbitals often changes a share by 10 to 60% of itself, and typically moves a centre by 0.1 eV, or by 0.3 for an early metal's d and 0.7 for a metal's p."}, "notes": ["Our DFT code projects the states on free atoms' orbitals, made orthogonal by Löwdin's method, and our own script averages over energy, so counts and shares are approximate.", "A shell's centre is the mean energy of the middle 80% of its filled states, over all its element's atoms, and its marks are the means around their 10% and 90% points. Its count includes its share of the bonds, so a formally empty shell has one too.", "What a shell has below the lowest energy that is counted, as in the 2s bands of N, O and F, is left out, so its count can be short.", "Energies are from the valence-band top, and states are counted down to −12 eV. A shell may have gaps between its marks, so its centre is a mean and needn't be a level. Weight in a distant band can pull a mark far out, and the centre too.", "The shares of the highest filled and the lowest empty state are means over any states that are degenerate with them. Those within 0.3 eV can differ, since a flatter band nearby can outweigh that state.", "The rest of the states lies in shells that aren't named, such as most elements' outer s, or in no orbital, as between the atoms. Most metals' empty p shells aren't projected on, so their neighbours' counts and shares take in part of that weight.", "The remaining notes are on the crystal's structure and ground state.", "Without a U, the gap in r²SCAN+rVV10 of a compound with moments on an open d shell can be several times too narrow.", "r²SCAN+rVV10 can choose the wrong magnetic order, or give one to a crystal that really has none."], "caution": "The crystal's structure or ground state is in some doubt; see the notes after the results.", "structure": {"cell": {"a": 16.156, "b": 22.655, "c": 8.967}, "sites": [["Cu", "16b", 0.0656, 0.2079, -0.0015], ["Mo", "8a", 0, 0, 0.2179], ["C", "16b", 0.0143, 0.4414, 0.907], ["C", "16b", 0.0298, 0.0861, 0.1404], ["C", "16b", 0.0773, 0.4848, 0.5282], ["C", "16b", 0.1259, 0.0049, 0.2853], ["N", "16b", 0.018, 0.1737, 0.8094], ["N", "16b", 0.0247, 0.4112, 0.0105], ["N", "16b", 0.0511, 0.1306, 0.0891], ["N", "16b", 0.0549, 0.2588, 0.5696], ["N", "16b", 0.0938, 0.285, 0.8984], ["N", "16b", 0.1165, 0.4807, 0.4204], ["H", "16b", -0.0191, 0.2026, 0.7541], ["H", "16b", 0.0164, 0.3627, 0.3332], ["H", "16b", 0.0632, 0.1617, 0.7365], ["H", "16b", 0.07, 0.2885, 0.7936], ["H", "16b", 0.0708, 0.3195, 0.959], ["H", "16b", 0.094, 0.0411, 0.6376]], "relaxed_in": "r²SCAN+rVV10", "starting_structure": "a measured one from the Crystallography Open Database"}, "values": {"filled_shells": {"Cu 3d": {"electrons_per_atom": 9.3, "centre_eV": -2.79, "lower_mark_eV": -5.5, "upper_mark_eV": -1.2}, "Mo 4d": {"electrons_per_atom": 4.9, "centre_eV": -4.08, "lower_mark_eV": -7.0, "upper_mark_eV": -0.1}, "C 2p": {"electrons_per_atom": 2.4, "centre_eV": -4.35, "lower_mark_eV": -7.2, "upper_mark_eV": -2.6}, "N 2p": {"electrons_per_atom": 3.9, "centre_eV": -4.98, "lower_mark_eV": -8.0, "upper_mark_eV": -2.4}, "H 1s": {"electrons_per_atom": 0.4, "centre_eV": -7.64, "lower_mark_eV": -8.1, "upper_mark_eV": -5.9}}, "shares_within_0.3_eV_of_the_valence_band_top_percent": {"Mo 4d": 61, "N 2p": 33, "Cu 3d": 3, "C 2p": 1, "the rest": 2}, "shares_within_0.3_eV_of_the_conduction_band_bottom_percent": {"Cu 3d": 59, "N 2p": 25, "Mo 4d": 1, "C 2p": 1, "H 1s": 1, "the rest": 13}, "shares_of_the_highest_filled_state_percent": {"Mo 4d": 62, "N 2p": 33, "Cu 3d": 2, "C 2p": 1, "the rest": 1}, "shares_of_the_lowest_empty_state_percent": {"Cu 3d": 58, "N 2p": 24, "Mo 4d": 2, "H 1s": 1, "C 2p": 1, "the rest": 14}, "other_spins_edge_below_the_valence_band_top_eV": 0.05, "other_spins_edge_above_the_conduction_band_bottom_eV": 1.47, "top_and_bottom_have_opposite_spins": false}, "ground_state": {"method": "r²SCAN+rVV10", "program": "our DFT code", "energy_above_hull_meV_per_atom": 269, "magnetic_order": "ferromagnetic", "kind_of_order_is_decided_in_this_method": false}, "notes_on_the_results": {"notes": ["The remaining notes are on the crystal's structure and ground state.", "The magnetic order is undecided, since the lowest states are too close to rank with confidence.", "The gap depends on the order: in r²SCAN+rVV10 and on the same k-points, another state, with opposed spins and no net moment, has a gap that is 0.06 eV wider."]}, "run_times": {"this_property": ["Our DFT code, r²SCAN+rVV10 single point with density of states (70 atoms, 4×4×4 k-mesh, 8×8×8 k-mesh for the density of states, spin-polarised): 13 min on 16 vCPUs (AMD EPYC)."]}}